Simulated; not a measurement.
{"formula": "C10H9ClN2O", "space_group": "P-1", "property": "refractive index and optical absorption", "method": {"name": "r²SCAN+rVV10 by independent particles, moved to HSE06's gap, without excitons, local fields, phonons or spin–orbit coupling", "program": "dft", "known_error": "In our tests on three crystals of molecules or rare-gas atoms the refractive index was 6 to 9% too high, partly because their relaxed cells are denser than the measured ones."}, "notes": ["Local fields, which are strong in a molecule or a molecular ion, would lower the index most along its bonds, and can halve the birefringence, though they hardly changed a carbonate's.", "The onsets rest on HSE06's gap, which is too narrow in such crystals, and leave out excitons, which lower a real edge and so take back much of that error, or reverse it. In our two tests, that gap lay 0.3 and 0.4 eV above the measured edge of absorption.", "Coordinates of k are in the reciprocal axes of the conventional cell.", "The remaining notes are on the crystal's structure and ground state.", "In a crystal of molecules, the gap in r²SCAN+rVV10 was typically 35 to 45% narrower than by G₀W₀ in our tests."], "values": {"refractive_index_at_long_wavelengths": 1.83, "electronic_permittivity": 3.34, "refractive_index_at_589_nm": 1.89, "refractive_index_at_589_nm_by_polarisation": {"at 20° from b": 1.54, "at 24° from a": 1.97, "at 31° from c": 2.1}, "birefringence_at_long_wavelengths": 0.485, "birefringence_at_589_nm": 0.563, "abbe_number": 18, "onset_of_direct_absorption_at_1_per_μm_eV": 4.16, "onset_above_band_gap_eV": 0.16, "onset_of_direct_absorption_at_10_per_μm_eV": 4.22, "direct_absorption_at_589_nm_per_μm": 0, "efficiency_of_an_ideal_solar_cell_0.5_μm_thick_by_direct_absorption_percent": 0.0}, "structure": {"cell": {"a": 5.797, "b": 7.264, "c": 11.185, "alpha": 103.98, "beta": 96.09, "gamma": 101.19}, "sites": [["C", "2i", 0.0157, 0.2854, 0.047], ["C", "2i", 0.0114, 0.9117, 0.2013], ["C", "2i", 0.0265, 0.4496, 0.641], ["C", "2i", 0.1459, 0.583, 0.7558], ["C", "2i", 0.2017, 0.2122, 0.8634], ["C", "2i", 0.2123, 0.5887, 0.3542], ["C", "2i", 0.2148, 0.3111, 0.9874], ["C", "2i", 0.1985, 0.8386, 0.0197], ["C", "2i", 0.2118, 0.9366, 0.1441], ["C", "2i", 0.4141, 0.7143, 0.4498], ["H", "2i", 0.1101, 0.389, 0.5642], ["H", "2i", 0.3574, 0.2317, 0.8181], ["H", "2i", 0.3524, 0.8586, 0.9737], ["H", "2i", 0.3823, 0.4047, 0.0379], ["H", "2i", 0.3516, 0.769, 0.5372], ["H", "2i", 0.3765, 0.0368, 0.1944], ["H", "2i", 0.4023, 0.4363, 0.2294], ["H", "2i", 0.5013, 0.8383, 0.419], ["H", "2i", 0.5492, 0.6345, 0.4679], ["O", "2i", 0.3625, 0.6579, 0.7946], ["N", "2i", 0.034, 0.381, 0.1737], ["N", "2i", 0.2509, 0.493, 0.2407], ["Cl", "2i", 0.0262, 0.0391, 0.3562]], "relaxed_in": "r²SCAN+rVV10", "starting_structure": "a measured one from the Crystallography Open Database"}, "ground_state": {"method": "r²SCAN+rVV10", "program": "dft", "energy_above_hull_meV_per_atom": 279, "magnetic_order": "none"}, "notes_on_the_results": {"notes": ["Every transition is moved up by 0.80 eV, which makes the least direct gap 4.04 eV, as in HSE06. The band gap in HSE06 is 4.00 eV, and without phonons nothing is absorbed between the two.", "The transition across r²SCAN+rVV10's least direct gap, at the zone-boundary point k = (0, 0.5, −0.5), is forbidden or nearly so: its Kane energy 2|p|²/m is under 0.01 eV. The first transition at that point whose mean Kane energy is 1 eV or more lies 0.21 eV higher.", "Some polarisation reaches 1 per μm at 4.13 eV, and at 4.27 eV all of them do, a spread of 0.13 eV. The first polarisation lies at 30° from c and the last at 19° from b, 87° apart.", "Up to 11 eV, the mean ε₂, smoothed by 0.1 eV, has 5 peaks, of which the lowest in energy and the most prominent are 4.4 at 4.4 eV, 3.5 at 4.9 eV, 3.3 at 6.2 eV and 2.2 at 10.3 eV.", "The remaining notes are on the crystal's structure and ground state.", "Its volume ends 8% smaller than in the measured structure from which it began. The calculation leaves out thermal and zero-point expansion."]}, "run_times": {"this_property": ["HSE06 single point with band energies (46 atoms, 18 k-points, bands at 7 k-points): 32 s on 16 vCPUs (AMD EPYC).", "r²SCAN+rVV10 single point with independent-particle optics (46 atoms, 48 k-points, 24-point k-mesh for the optics, 181 bands, k·p interpolation between the k-points): 21 s on 16 vCPUs (AMD EPYC).", "r²SCAN+rVV10 single point with independent-particle optics (46 atoms, 48 k-points, 1 k-point for the optics, 64 empty bands): 32 s on 16 vCPUs (AMD EPYC).", "Together these used 23 vCPU-minutes."]}}